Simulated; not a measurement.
{"formula": "CuFeSe4", "space_group": "P2/m", "property": "electric field gradients and quadrupole couplings", "method": {"name": "r²SCAN", "program": "dft", "known_error": "In our tests on 74 crystals, none a known magnet or with a U, 83 quadrupole couplings lay typically 10% from the measured ones, but small ones can be far off, and in four salts with nearly degenerate d orbitals Fe's Mössbauer splittings were mostly 1.6 to 3 times too large."}, "notes": ["The gradients are for atoms at rest. Vzz is the tensor's principal value of largest size. A coupling is the size of eQVzz/h, for the isotope's tabulated quadrupole moment Q (Stone, IAEA, INDC(NDS)-0833, 2021). A site's number counts its element's sites in the structure's order.", "The gradients are those of the magnetic state, whose order, uneven filling of the orbitals or slight distortion can give a site a gradient or an asymmetry that the structure's symmetry forbids. Where it makes a site's atoms differ, the largest is given. An NQR line leaves out the hyperfine field of that order, which would split it.", "The remaining notes are on the crystal's structure and ground state.", "Without a U, r²SCAN can turn an insulating sulfide or selenide with moments into a metal, as r²SCAN did GaV₄S₈ in our tests, though most such metals had no gap in HSE06 either.", "r²SCAN can give a metal moments that are too large, or that the real one lacks, and can choose the wrong order."], "caution": "Some of these results are doubtful; see the notes after them.", "structure": {"cell": {"a": 5.084, "b": 3.766, "c": 6.121, "beta": 90.21}, "sites": [["Cu", "1a", 0, 0, 0], ["Fe", "1h", 0.5, 0.5, 0.5], ["Se", "2m", 0.1902, 0, 0.6166], ["Se", "2n", 0.3173, 0.5, 0.1215]], "relaxed_in": "r²SCAN", "starting_structure": "a calculated one from the Open Quantum Materials Database"}, "values": {"sites": {"Cu": {"Vzz_1e21_V_per_m2": -0.91, "asymmetry": 0.21, "Vzz_axis": "at 72° to its shortest bond (to Se)", "isotope": "63Cu", "quadrupole_coupling_size_MHz": 4.86, "highest_NQR_line_MHz": 2.45}, "Fe": {"Vzz_1e21_V_per_m2": -10.6, "asymmetry": 0.85}, "Se1": {"Vzz_1e21_V_per_m2": 39.1, "asymmetry": 0.18}, "Se2": {"Vzz_1e21_V_per_m2": 39.4, "asymmetry": 0.15}}}, "ground_state": {"method": "r²SCAN", "program": "dft", "energy_above_hull_meV_per_atom": 53, "magnetic_order": "ferromagnetic"}, "notes_on_the_results": {"notes": ["By Löwdin's projections, Cu's d orbitals hold 9.69 electrons, and dxy + dx²−y² − (dxz + dyz)/2 − dz² is −0.02, with z along the axis of Vzz. These counts move charge from anions to cations, so they compare only between sites with like neighbours, and to about 0.03 electron. A positive imbalance makes Vzz more positive, but uneven p orbitals, which aren't counted, often outweigh it.", "At Fe, Se1 and Se2, a coarser mesh of k-points may change the gradient by up to a quarter, or by 0.04 × 10²¹ V/m² where it is small.", "Where the asymmetry is near 1, Vzz's sign and axis say little."]}, "run_times": {"this_property": ["r²SCAN single point with electric field gradients, 2 runs (6 atoms, spin-polarised): 84 s (1,512 k-points) and 1.9 min (3,328 k-points) on 16 vCPUs (AMD EPYC).", "r²SCAN single point (6 atoms, 720 k-points, spin-polarised): 36 s on 16 vCPUs (AMD EPYC).", "Together these used 63 vCPU-minutes."]}}